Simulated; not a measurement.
{"formula": "Y5IrAg4", "space_group": "P4/mmm", "property": "relaxed structure and formation energy", "method": {"name": "r²SCAN", "program": "dft", "known_error": "On alloys and other crystals with few anions or none in our tests, it missed measured formation enthalpies by 0.05 eV per atom and volumes by 1.5% on average. Its competing phases and elements may have used any of our builds. Put on one zero, their energies agreed within 0.13 meV per atom in nine of ten, but about one magnetic run in fifty ended in another state."}, "notes": ["A learned potential took the relaxation's first steps, and DFT finished it. No distortion of lower symmetry was looked for, except any that an order of spins or orbitals brings, so the crystal may be unstable against one.", "The values with spin–orbit coupling rest on a further run, with no atom moved. All the others leave it out.", "The hull is built from a list of measured and predicted phases of these elements, in the same method. Most of those were relaxed by a learned potential and then loosely by DFT, which in a few left the potential's cell as it was.", "In our tests the cohesive energies of 22 transition metals missed by 0.4 eV per atom on average, and a compound carries its elements' errors in proportion.", "The states at the Fermi level are averaged over about 0.1 eV.", "A label such as Y1 counts that element's sites, in the structure's order.", "The formation energy is relative to hcp Y (ferromagnetic in r²SCAN, unlike the real metal; the moments lower that metal by about 40 meV per Y atom), fcc Ir and fcc Ag.", "Our list of phases has no other structure of this formula, so none was compared."], "values": {"formation_energy_eV_per_atom": -0.436, "energy_above_hull_meV_per_atom": 23, "cohesive_energy_eV_per_atom": 4.36, "band_gap_eV": 0.0, "states_at_fermi_level_per_eV_per_atom": 0.67, "unenhanced_sommerfeld_coefficient_mJ_per_K2_per_mol_of_atoms": 1.57, "density_g_per_cm3": 7.72, "volume_Å3_per_atom": 22.99, "magnetic_order": "none", "formation_energy_with_spin_orbit_eV_per_atom": -0.432, "band_gap_with_spin_orbit_eV": 0.0, "states_at_fermi_level_with_spin_orbit_per_eV_per_atom": 0.66, "dimensions_of_bonding": 3, "is_polar": false, "nearest_neighbours_Å": {"Y–Ir": 2.99, "Y–Ag": 3.12}, "neighbours": {"Y1": "8 Ag at 3.12 Å and 4 Y at 3.55 Å", "Y2": "8 Ag (4 at 3.12 and 4 at 3.13 Å) and 4 Y at 3.55 Å", "Y3": "4 Ir at 2.99 Å, 4 Ag at 3.16 Å and 5 Y (1 at 3.25 and 4 at 3.55 Å)", "Ir": "8 Y at 2.99 Å, 2 Ag at 3.55 Å and 4 Ir at 3.55 Å", "Ag1": "8 Y (4 at 3.12 and 4 at 3.13 Å) and 4 Ag at 3.55 Å", "Ag2": "8 Y (4 at 3.12 and 4 at 3.16 Å), 1 Ir at 3.55 Å and 4 Ag at 3.55 Å"}, "lowest_mixture_of_other_formulas": [{"formula": "Y4IrAg3", "space_group": "R-3m", "share_of_atoms": 0.8, "formation_energy_eV_per_atom": -0.493, "structure_is_by_analogy": true}, {"formula": "YAg", "space_group": "Pm-3m", "share_of_atoms": 0.2, "formation_energy_eV_per_atom": -0.323, "structure_is_from": "the Materials Project"}], "energy_above_that_mixture_meV_per_atom": 23}, "structure": {"cell": {"a": 3.552, "c": 18.225}, "sites": [["Y", "1a", 0, 0, 0], ["Y", "2g", 0, 0, 0.2038], ["Y", "2g", 0, 0, 0.4108], ["Ir", "1d", 0.5, 0.5, 0.5], ["Ag", "2h", 0.5, 0.5, 0.1013], ["Ag", "2h", 0.5, 0.5, 0.3053]], "relaxed_in": "r²SCAN", "before_relaxation": {"source": "a calculated one from the Alexandria database", "space_group": "P4/mmm", "cell": {"a": 3.584, "c": 18.222}, "sites": [["Y", "1a", 0, 0, 0], ["Y", "2g", 0, 0, 0.205], ["Y", "2g", 0, 0, 0.4114], ["Ir", "1d", 0.5, 0.5, 0.5], ["Ag", "2h", 0.5, 0.5, 0.1019], ["Ag", "2h", 0.5, 0.5, 0.3048]]}}, "notes_on_the_results": {"notes": ["No lower state came from starting with parallel or opposed spins."]}, "run_times": {"relaxation_and_ground_state": ["The learned potential PET-MAD, first guess at the structure, which DFT may not use (10 atoms): 17 s on 4 vCPUs (Intel Xeon).", "r²SCAN single point, 9 runs (10 atoms): from 7 s (196 k-points, light settings) to 18 s (392 k-points) on 4 vCPUs (AMD EPYC), summing to 2.0 min.", "r²SCAN single point, 4 runs (20 atoms, spin-polarised, light settings): from 11 s (81 k-points) to 17 s (72 k-points) on 16 vCPUs (AMD EPYC), summing to 55 s.", "r²SCAN relaxation (10 atoms, 162 k-points, 4 steps): 21 s on 4 vCPUs (AMD EPYC).", "r²SCAN single point with band energies (10 atoms, 256 k-points, bands at 124 k-points): 11 s on 16 vCPUs (AMD EPYC).", "r²SCAN single point with density of states (10 atoms, 98 k-points, 784-point k-mesh for the density of states): 23 s on 4 vCPUs (AMD EPYC).", "r²SCAN+SOC single point with density of states (10 atoms, 98 k-points, 784-point k-mesh for the density of states): 24 s on 16 vCPUs (AMD EPYC).", "Together these used 36 vCPU-minutes."]}}